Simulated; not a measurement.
{"material": "Pm-3m ScAl₃(100) on Cmcm V₂B₃(111)", "family": "joints between two conductors", "design": {"substrate": "V2B3", "film": "ScAl3", "fit": 1}, "method": "One abrupt interface between two stoichiometric slabs in vacuum, at 0 K, with the film strained to the substrate. Indices are on the axes of each space group's standard setting. Each crystal was relaxed beforehand in r²SCAN+rVV10 in VASP. The learned potential PET-MAD ranked its faces and endings, and with D3 chose the arrangement, and but for magnetic metals and some other magnets set the film's thinning and inner displacements and each slab's far face, which DFT holds as they are. r²SCAN+rVV10 in our DFT code (PAW, 480 eV, dipole correction) relaxed up to 6 Å on each side of the interface, and the same atoms of each slab alone, for up to three pairs of endings. The values are those of the pair with the highest work of separation less the cost of its two cuts, which is the potential's less what the bare slabs gain in DFT.", "check_against_measurements": {"summary": "The works were compared with published values for 30 pairs. The 6 pairs of solid elements, whose values rest on estimated surface energies, were 0.27 J/m² off (root mean square), but the 24 of a metal on a carbide, nitride or boride, mostly measured as liquid drops and then raised by 28% (the median by which the solid metals' calculated surface energies exceed their liquids' measured surface tensions), were 1.3 J/m² too high on average, and their differences hardly beat predicting none (1.15 against 1.26 J/m²). The work functions of 41 faces, nearly all of elements, were 0.31 eV off, and 0.11 eV too low on average. Works between other compounds, and the distance, are unchecked. About a fifth of the library was added after this comparison: most of its magnets, ordered alloys and semimetals, every crystal of over 24 atoms, and those with Pr, Nd or a noble gas.", "properties": {"work of separation": {"bar": "missed, with an error in a change of 1.18 J/m², against a bar of 0.45 and 1.44 for predicting no change", "least_change_taken_as_resolved": "1.45 J/m²"}, "contact potential": {"bar": "missed, with an error in a change of 0.41 eV, against a bar of 0.30 and 0.82 for predicting no change", "least_change_taken_as_resolved": "0.45 eV"}}}, "warnings": ["Nothing tests how far the two crystals would react in time, or whether this interface could be grown. Other faces, endings or oxygen contents can give very different values."], "substrate": {"formula": "V2B3", "space_group": "Cmcm", "lattice_lengths_A": [3.02, 18.328, 2.968], "face": "(111)", "cells_in_the_ending": 1, "outer_planes_before_relaxing": "V₂B, B at 0.3 Å, VB₂ at 0.8 Å, VB₂ at 1.6 Å", "on_the_relaxed_bare_face": "each element's outermost atom lies at a depth of 0.0 Å for B and 0.1 Å for V", "bare_work_function_eV": 4.83}, "film": {"formula": "ScAl3", "space_group": "Pm-3m", "lattice_lengths_A": [4.079, 4.079, 4.079], "face": "(100)", "cells_in_the_ending": 1, "outer_planes_before_relaxing": "Al₂, ScAl at 2.0 Å", "on_the_relaxed_bare_face": "each element's outermost atom lies at a depth of 0.0 Å for Al and 2.1 Å for Sc", "note": "The lattice lengths are the unstrained crystal's, and the bare levels the strained film's.", "bare_work_function_eV": 4.43}, "fit": "7 cells of ScAl₃(100) on 3 of V₂B₃(111), with [012] along [1-10], in 117.2 Å² and 234 atoms; the film is strained by +2.5% and −1.8% in the plane and +0.1% along its normal", "values": {"work_of_separation_J_per_m2": 2.96, "shortest_distance_across_A": 2.08, "contact_potential_eV": -0.39}, "standard_errors": {"work_of_separation_J_per_m2": 0.05, "contact_potential_eV": 0.32, "shortest_distance_across_A": 0.05}, "definitions": {"work_of_separation_J_per_m2": "The energy to part the interface into two relaxed slabs, with the film still strained.", "shortest_distance_across_A": "The shortest distance between an atom of the substrate and one of the film.", "contact_potential_eV": "The film's work function less the substrate's, on the bare faces that join.", "standard_errors": "Rough allowances for tied endings, a field in a slab, charge in r²SCAN's bands or a semimetal's gap on the k-mesh. They aren't statistical, and leave out the method's own error."}, "search": ["the learned potential PET-MAD, with D3's dispersion, relaxed 48 placings of 6 pairs of endings, and has a work of separation of 3.26 J/m² for this one", "V₂B₃ ends, before relaxing and in one cell of its face, in V₂B, B at 0.3 Å, VB₂ at 0.8 Å, VB₂ at 1.6 Å", "ScAl₃ ends, before relaxing and in one cell of its face, in Al₂, ScAl at 2.0 Å"], "other_endings": ["in the same DFT with ScAl₃ ending in ScAl, Al₂ at 2.0 Å, which ranks 0.06 J/m² behind: contact potential −1.04 eV and work of separation 2.87 J/m², with a bare work function of 3.79 eV for ScAl₃ and Al–B nearest across (its joined cell's furthest atom, of Sc, moved 1.04 Å)", "in the same DFT with V₂B₃ ending in VB₂, V₂B at 0.7 Å, B at 0.9 Å, VB₂ at 1.4 Å, which ranks 0.06 J/m² behind: contact potential −0.33 eV and work of separation 2.89 J/m², with a bare work function of 4.77 eV for V₂B₃ and Al–B nearest across (its joined cell's furthest atom, of Al, moved 0.88 Å)", "another pair of endings ties with the first, in this ranking or in the potential's alone, so its values could have come first"], "bonding": "shortest distance across 2.08 Å (Al–B, the film's atom first); contacts within 1.17 times their covalent radii and 0.7 Å of both atoms' shortest: Al–B 8.5 per nm² at 2.08–2.39 Å, Al–V 17.9 per nm² at 2.40–2.97 Å", "structure": {"cell_A": [[-1.077, 9.225, 0.0], [-12.704, 0.0, 0.0], [0.0, 0.0, 35.84]], "symbols": "B V B B V B B V V B B V B B V B B V V B B V B B V B B V V B B V B B V B B V V B B V B B V B B V V B B V B B V B B V V B B V B B V B B V V B B V B B V B B V V B B V B B V B B V V B B V B B V B B V V B B V B B V B B V V B B V B B V B B V V B B V B B V B B V V B B V B B V B B V V B B V B B V B B V V B Sc Al Al Al Sc Al Al Al Sc Al Al Al Sc Al Al Al Sc Al Al Al Sc Al Al Al Sc Al Al Al Sc Al Al Al Sc Al Al Al Sc Al Al Al Sc Al Al Al Sc Al Al Al Sc Al Al Al Sc Al Al Al Sc Al Al Al Sc Al Al Al Sc Al Al Al Sc Al Al Al Sc Al Al Al Sc Al Al Al Sc Al Al Al", "substrate_atoms": 150, "positions_from_the_learned_potential_A": [[-8.12, 1.73, 6.99], [-6.08, 2.53, 7.23], [-8.13, 3.37, 7.19], [-6.02, 8.23, 7.74], [-8.21, 9.15, 7.92], [-5.0, 0.68, 7.69], [-4.98, 4.26, 8.18], [-7.1, 4.86, 8.42], [-9.23, 6.54, 8.61], [-7.11, 7.19, 8.51], [-5.97, 1.45, 9.07], [-8.1, 2.31, 9.21], [-5.97, 3.18, 9.26], [-8.11, 7.98, 9.79], [-5.99, 8.86, 9.94], [-7.03, 0.48, 10.01], [-7.03, 3.98, 10.41], [-4.91, 4.66, 10.48], [-7.03, 6.28, 10.66], [-9.15, 6.95, 10.74], [-8.06, 1.22, 11.17], [-5.94, 2.07, 11.27], [-8.06, 2.93, 11.36], [-5.94, 7.75, 11.9], [-8.06, 8.61, 12.0], [-4.87, 0.24, 12.1], [-4.86, 3.74, 12.5], [-6.98, 4.41, 12.57], [-9.1, 6.03, 12.75], [-6.98, 6.7, 12.83], [-5.9, 0.97, 13.26], [-8.02, 1.81, 13.34], [-5.89, 2.68, 13.44], [-8.02, 7.51, 14.0], [-5.91, 8.38, 14.11], [-8.03, 9.22, 14.22], [-6.95, 3.46, 14.56], [-4.82, 4.15, 14.68], [-6.94, 5.79, 14.84], [-9.06, 6.48, 14.91], [-7.98, 0.7, 15.45], [-5.83, 1.59, 15.39], [-7.98, 2.39, 15.54], [-5.88, 7.29, 16.19], [-7.98, 8.09, 16.17], [-5.88, 9.03, 16.42], [-4.74, 3.22, 16.79], [-6.91, 3.83, 16.66], [-8.98, 5.47, 16.8], [-6.91, 6.11, 17.01], [-3.88, 1.73, 6.99], [-1.85, 2.53, 7.23], [-3.9, 3.37, 7.19], [-1.78, 8.23, 7.74], [-3.97, 9.15, 7.92], [-0.77, 0.68, 7.69], [-0.75, 4.26, 8.18], [-2.87, 4.86, 8.42], [-5.0, 6.54, 8.61], [-2.88, 7.19, 8.51], [-1.74, 1.45, 9.07], [-3.87, 2.31, 9.21], [-1.74, 3.18, 9.26], [-3.87, 7.98, 9.79], [-1.76, 8.86, 9.94], [-2.8, 0.48, 10.01], [-2.8, 3.98, 10.41], [-0.67, 4.66, 10.48], [-2.79, 6.28, 10.66], [-4.91, 6.95, 10.74], [-3.83, 1.22, 11.17], [-1.7, 2.07, 11.27], [-3.83, 2.93, 11.36], [-1.71, 7.75, 11.9], [-3.82, 8.61, 12.0], [-0.63, 0.24, 12.1], [-0.63, 3.74, 12.5], [-2.75, 4.41, 12.58], [-4.87, 6.03, 12.76], [-2.75, 6.7, 12.83], [-1.66, 0.97, 13.27], [-3.78, 1.82, 13.36], [-1.66, 2.69, 13.45], [-3.79, 7.52, 13.99], [-1.67, 8.38, 14.09], [-2.72, 0.0, 14.22], [-2.71, 3.48, 14.6], [-0.57, 4.17, 14.68], [-2.71, 5.8, 14.84], [-4.85, 6.49, 14.92], [-3.72, 0.74, 15.46], [-1.61, 1.59, 15.42], [-3.7, 2.44, 15.63], [-1.64, 7.3, 16.12], [-3.74, 8.1, 16.13], [-1.66, 9.02, 16.39], [-0.56, 3.24, 16.65], [-2.61, 4.01, 16.73], [-4.82, 5.53, 16.83], [-2.69, 6.21, 16.98], [-12.35, 1.73, 6.99], [-10.32, 2.53, 7.23], [-12.36, 3.37, 7.19], [-10.25, 8.23, 7.74], [-12.44, 9.15, 7.92], [-9.24, 0.68, 7.69], [-9.22, 4.26, 8.18], [-11.34, 4.86, 8.42], [-13.47, 6.54, 8.61], [-11.35, 7.19, 8.51], [-10.21, 1.45, 9.07], [-12.34, 2.31, 9.21], [-10.21, 3.18, 9.26], [-12.34, 7.98, 9.79], [-10.23, 8.86, 9.94], [-11.27, 0.48, 10.01], [-11.26, 3.98, 10.41], [-9.14, 4.66, 10.48], [-11.26, 6.28, 10.66], [-13.38, 6.95, 10.74], [-12.3, 1.22, 11.17], [-10.17, 2.07, 11.27], [-12.3, 2.93, 11.36], [-10.18, 7.75, 11.9], [-12.29, 8.61, 12.0], [-9.1, 0.24, 12.1], [-9.11, 3.73, 12.49], [-11.22, 4.4, 12.58], [-13.33, 6.03, 12.75], [-11.22, 6.7, 12.83], [-10.13, 0.97, 13.26], [-12.25, 1.83, 13.36], [-10.14, 2.68, 13.45], [-12.25, 7.51, 13.99], [-10.14, 8.37, 14.1], [-12.27, 9.22, 14.21], [-11.18, 3.48, 14.62], [-9.06, 4.17, 14.64], [-11.17, 5.8, 14.84], [-13.31, 6.48, 14.91], [-12.21, 0.72, 15.44], [-10.09, 1.57, 15.41], [-12.19, 2.43, 15.61], [-10.07, 7.27, 16.16], [-12.23, 8.1, 16.13], [-10.11, 8.98, 16.44], [-9.03, 3.24, 16.54], [-11.1, 3.87, 16.87], [-13.24, 5.56, 16.84], [-11.13, 6.2, 16.98], [-13.42, 8.83, 28.83], [-0.85, 2.24, 28.85], [-11.67, 1.58, 26.82], [-1.53, 0.27, 26.82], [-13.42, 8.83, 24.75], [-0.85, 2.24, 24.75], [-11.67, 1.56, 22.69], [-1.53, 0.24, 22.69], [-13.37, 8.93, 20.59], [-0.97, 2.15, 20.72], [-11.6, 1.33, 17.88], [-1.73, 0.57, 18.25], [-3.42, 0.92, 28.83], [-4.64, 3.56, 28.85], [-2.74, 2.9, 26.82], [-5.31, 1.59, 26.82], [-3.42, 0.92, 24.75], [-4.63, 3.56, 24.75], [-2.75, 2.83, 22.74], [-5.33, 1.59, 22.68], [-3.53, 0.8, 20.6], [-4.63, 3.59, 20.86], [-3.22, 2.77, 18.76], [-5.52, 1.37, 18.07], [-2.07, 4.88, 28.83], [-3.28, 7.51, 28.85], [-1.39, 6.86, 26.82], [-3.96, 5.54, 26.82], [-2.07, 4.87, 24.75], [-3.28, 7.51, 24.75], [-1.39, 6.89, 22.72], [-3.94, 5.54, 22.76], [-2.01, 4.79, 20.87], [-3.13, 7.52, 20.64], [-1.38, 7.52, 18.3], [-3.56, 5.54, 18.89], [-7.21, 2.24, 28.83], [-8.42, 4.88, 28.85], [-6.53, 4.22, 26.82], [-9.09, 2.9, 26.82], [-7.21, 2.24, 24.75], [-8.42, 4.88, 24.75], [-6.55, 4.23, 22.72], [-9.08, 2.9, 22.66], [-7.17, 2.23, 20.55], [-8.38, 4.93, 20.73], [-6.31, 4.56, 18.87], [-8.97, 3.2, 18.61], [-5.85, 6.19, 28.83], [-7.07, 8.83, 28.85], [-5.18, 8.17, 26.82], [-7.74, 6.86, 26.82], [-5.85, 6.19, 24.75], [-7.06, 8.83, 24.75], [-5.16, 8.2, 22.72], [-7.74, 6.87, 22.73], [-5.75, 6.34, 20.77], [-7.14, 8.82, 20.53], [-5.16, 7.96, 18.35], [-7.95, 6.92, 18.74], [-10.99, 3.56, 28.83], [-12.2, 6.2, 28.85], [-10.31, 5.54, 26.82], [-12.88, 4.22, 26.82], [-10.99, 3.56, 24.75], [-12.2, 6.19, 24.75], [-10.32, 5.51, 22.71], [-12.85, 4.19, 22.76], [-11.07, 3.44, 20.65], [-12.26, 6.23, 20.72], [-10.47, 5.5, 18.91], [-13.15, 3.81, 18.71], [-9.64, 7.51, 28.83], [-9.77, 0.92, 28.85], [-7.88, 0.27, 26.82], [-11.52, 8.18, 26.82], [-9.64, 7.51, 24.75], [-9.77, 0.92, 24.75], [-7.89, 0.3, 22.68], [-11.56, 8.19, 22.72], [-9.7, 7.55, 20.79], [-9.74, 0.94, 20.47], [-7.95, 0.21, 18.45], [-11.38, 8.02, 18.54]], "relaxed_positions_A": [[-8.12, 1.73, 6.99], [-6.08, 2.53, 7.23], [-8.13, 3.37, 7.19], [-6.02, 8.23, 7.74], [-8.21, 9.15, 7.92], [-5.0, 0.68, 7.69], [-4.98, 4.26, 8.18], [-7.1, 4.86, 8.42], [-9.23, 6.54, 8.61], [-7.11, 7.19, 8.51], [-5.97, 1.45, 9.07], [-8.1, 2.31, 9.21], [-5.97, 3.18, 9.26], [-8.11, 7.98, 9.79], [-5.99, 8.86, 9.94], [-7.03, 0.48, 10.01], [-7.03, 3.98, 10.41], [-4.91, 4.66, 10.48], [-7.03, 6.28, 10.66], [-9.15, 6.95, 10.74], [-8.06, 1.22, 11.17], [-5.94, 2.07, 11.27], [-8.06, 2.93, 11.36], [-5.94, 7.75, 11.9], [-8.06, 8.61, 12.0], [-4.87, 0.24, 12.1], [-4.86, 3.75, 12.51], [-6.97, 4.41, 12.58], [-9.09, 6.04, 12.75], [-6.98, 6.7, 12.83], [-5.89, 0.97, 13.27], [-8.02, 1.82, 13.35], [-5.89, 2.68, 13.45], [-8.01, 7.51, 14.01], [-5.9, 8.38, 14.13], [-8.03, 9.22, 14.23], [-6.95, 3.47, 14.58], [-4.82, 4.15, 14.69], [-6.94, 5.78, 14.84], [-9.07, 6.48, 14.91], [-7.98, 0.71, 15.44], [-5.82, 1.59, 15.41], [-7.97, 2.39, 15.56], [-5.89, 7.29, 16.23], [-7.99, 8.09, 16.18], [-5.88, 9.02, 16.41], [-4.77, 3.23, 16.78], [-6.92, 3.83, 16.67], [-9.01, 5.45, 16.8], [-6.95, 6.1, 17.02], [-3.88, 1.73, 6.99], [-1.85, 2.53, 7.23], [-3.9, 3.37, 7.19], [-1.78, 8.23, 7.74], [-3.97, 9.15, 7.92], [-0.77, 0.68, 7.69], [-0.75, 4.26, 8.18], [-2.87, 4.86, 8.42], [-5.0, 6.54, 8.61], [-2.88, 7.19, 8.51], [-1.74, 1.45, 9.07], [-3.87, 2.31, 9.21], [-1.74, 3.18, 9.26], [-3.87, 7.98, 9.79], [-1.76, 8.86, 9.94], [-2.8, 0.48, 10.01], [-2.8, 3.98, 10.41], [-0.67, 4.66, 10.48], [-2.79, 6.28, 10.66], [-4.91, 6.95, 10.74], [-3.83, 1.22, 11.17], [-1.7, 2.07, 11.27], [-3.83, 2.93, 11.36], [-1.71, 7.75, 11.9], [-3.82, 8.61, 12.0], [-0.63, 0.24, 12.1], [-0.63, 3.75, 12.51], [-2.74, 4.42, 12.59], [-4.86, 6.04, 12.77], [-2.75, 6.7, 12.84], [-1.66, 0.98, 13.28], [-3.78, 1.83, 13.37], [-1.66, 2.69, 13.47], [-3.78, 7.52, 14.02], [-1.67, 8.39, 14.11], [-2.72, 0.01, 14.23], [-2.71, 3.5, 14.62], [-0.57, 4.18, 14.7], [-2.71, 5.81, 14.88], [-4.85, 6.48, 14.94], [-3.72, 0.74, 15.47], [-1.61, 1.6, 15.43], [-3.7, 2.44, 15.65], [-1.61, 7.32, 16.24], [-3.75, 8.1, 16.15], [-1.66, 9.02, 16.39], [-0.58, 3.28, 16.72], [-2.65, 4.0, 16.75], [-4.83, 5.52, 16.86], [-2.69, 6.21, 17.05], [-12.35, 1.73, 6.99], [-10.32, 2.53, 7.23], [-12.36, 3.37, 7.19], [-10.25, 8.23, 7.74], [-12.44, 9.15, 7.92], [-9.24, 0.68, 7.69], [-9.22, 4.26, 8.18], [-11.34, 4.86, 8.42], [-13.47, 6.54, 8.61], [-11.35, 7.19, 8.51], [-10.21, 1.45, 9.07], [-12.34, 2.31, 9.21], [-10.21, 3.18, 9.26], [-12.34, 7.98, 9.79], [-10.23, 8.86, 9.94], [-11.27, 0.48, 10.01], [-11.26, 3.98, 10.41], [-9.14, 4.66, 10.48], [-11.26, 6.28, 10.66], [-13.38, 6.95, 10.74], [-12.3, 1.22, 11.17], [-10.17, 2.07, 11.27], [-12.3, 2.93, 11.36], [-10.18, 7.75, 11.9], [-12.29, 8.61, 12.0], [-9.1, 0.24, 12.1], [-9.1, 3.74, 12.5], [-11.21, 4.41, 12.59], [-13.33, 6.04, 12.76], [-11.22, 6.7, 12.83], [-10.13, 0.97, 13.27], [-12.25, 1.83, 13.37], [-10.14, 2.69, 13.46], [-12.25, 7.52, 13.99], [-10.13, 8.37, 14.11], [-12.27, 9.23, 14.21], [-11.18, 3.49, 14.63], [-9.06, 4.17, 14.65], [-11.17, 5.79, 14.85], [-13.32, 6.51, 14.92], [-12.22, 0.73, 15.43], [-10.08, 1.57, 15.41], [-12.2, 2.43, 15.64], [-10.07, 7.27, 16.18], [-12.2, 8.12, 16.1], [-10.11, 8.97, 16.41], [-9.05, 3.24, 16.56], [-11.12, 3.89, 16.85], [-13.23, 5.55, 16.81], [-11.15, 6.21, 17.0], [-13.46, 8.8, 28.93], [-0.9, 2.21, 28.96], [-11.71, 1.56, 26.93], [-1.57, 0.24, 26.92], [-13.46, 8.8, 24.85], [-0.89, 2.21, 24.86], [-11.7, 1.54, 22.77], [-1.58, 0.22, 22.77], [-13.44, 8.84, 20.69], [-0.95, 2.12, 20.72], [-11.82, 1.19, 17.8], [-1.67, 0.16, 18.46], [-3.47, 0.89, 28.93], [-4.68, 3.53, 28.96], [-2.79, 2.87, 26.93], [-5.35, 1.56, 26.92], [-3.47, 0.89, 24.85], [-4.68, 3.53, 24.86], [-2.79, 2.81, 22.84], [-5.38, 1.56, 22.76], [-3.56, 0.79, 20.69], [-4.66, 3.54, 20.87], [-3.04, 2.67, 18.81], [-5.55, 1.37, 18.15], [-2.11, 4.85, 28.93], [-3.33, 7.49, 28.96], [-1.44, 6.83, 26.93], [-4.0, 5.51, 26.92], [-2.11, 4.85, 24.85], [-3.32, 7.48, 24.86], [-1.44, 6.84, 22.83], [-4.0, 5.5, 22.85], [-2.05, 4.74, 20.96], [-3.25, 7.47, 20.74], [-1.38, 6.8, 18.85], [-3.68, 5.39, 18.99], [-7.25, 2.21, 28.93], [-8.46, 4.85, 28.96], [-6.57, 4.19, 26.93], [-9.14, 2.88, 26.92], [-7.25, 2.21, 24.85], [-8.46, 4.85, 24.86], [-6.58, 4.19, 22.81], [-9.13, 2.86, 22.77], [-7.23, 2.23, 20.62], [-8.43, 4.91, 20.79], [-6.42, 4.56, 18.91], [-9.0, 3.16, 18.64], [-5.9, 6.17, 28.93], [-7.11, 8.8, 28.96], [-5.22, 8.15, 26.93], [-7.78, 6.83, 26.92], [-5.9, 6.16, 24.85], [-7.11, 8.8, 24.86], [-5.22, 8.16, 22.81], [-7.79, 6.85, 22.82], [-5.83, 6.27, 20.84], [-7.18, 8.8, 20.62], [-5.19, 7.94, 18.42], [-7.98, 6.89, 18.79], [-11.03, 3.53, 28.93], [-12.25, 6.17, 28.96], [-10.36, 5.51, 26.93], [-12.92, 4.19, 26.92], [-11.03, 3.53, 24.85], [-12.24, 6.17, 24.86], [-10.35, 5.5, 22.83], [-12.89, 4.14, 22.86], [-11.05, 3.47, 20.76], [-12.27, 6.15, 20.85], [-10.47, 5.51, 18.93], [-13.08, 3.99, 18.8], [-9.68, 7.48, 28.93], [-9.82, 0.9, 28.96], [-7.93, 0.24, 26.93], [-11.57, 8.15, 26.92], [-9.68, 7.48, 24.85], [-9.81, 0.89, 24.86], [-7.94, 0.27, 22.77], [-11.59, 8.17, 22.81], [-9.75, 7.51, 20.85], [-9.81, 0.91, 20.58], [-8.01, 0.14, 18.53], [-11.57, 7.96, 18.63]], "largest_force_eV_per_A": 0.038}, "run_times": ["structure search with the learned potential PET-MAD and D3 (234 atoms): 575 s on 16 vCPUs (AMD EPYC).", "r²SCAN+rVV10 relaxation of a slab in our DFT code, 7 runs (84 to 234 atoms): 48 to 779 s each on 16 vCPUs (AMD EPYC, Intel Xeon).", "r²SCAN+rVV10 single point of a slab in our DFT code, 3 runs (234 atoms): 171 to 540 s each on 60 vCPUs (AMD EPYC, Intel Xeon).", "r²SCAN+rVV10 single point of a slab in our DFT code, 4 runs (84 to 150 atoms): 24 to 84 s each on 16 vCPUs (AMD EPYC)."]}